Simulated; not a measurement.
{"formula": "NaTlCa2I6", "space_group": "R3", "property": "electric field gradients and quadrupole couplings", "method": {"name": "r²SCAN+rVV10", "program": "dft", "known_error": "In our tests on 74 crystals, 83 quadrupole couplings of various elements lay typically 10% from the measured ones, and within 25% four times in five, though small ones can be far off."}, "notes": ["The gradients are for atoms at rest. Vzz is the tensor's principal value of largest size. A coupling is the size of eQVzz/h, for the isotope's tabulated quadrupole moment Q (Stone, IAEA, INDC(NDS)-0833, 2021). A site's number counts its element's sites in the structure's order.", "Spin–orbit coupling is left out, which can move the gradients at and beside Tl and I. In our tests it moved some heavy elements' by next to nothing, and Bi's in Bi₂Se₃ by over half.", "We haven't compared a gradient at Tl with measurement, so the known error doesn't cover it.", "The remaining notes are on the crystal's structure and ground state.", "Without spin–orbit coupling, the gap in r²SCAN+rVV10 of a halide of Tl or Pb is typically about 10% too narrow.", "With spin–orbit coupling a gap in r²SCAN+rVV10 is usually too narrow, so it needn't be nearer the real one than the gap without."], "caution": "Some of these results are doubtful; see the notes after them.", "structure": {"cell": {"a": 8.117, "c": 21.391}, "sites": [["Na", "3a", 0, 0, 0], ["Tl", "3a", 0, 0, 0.4896], ["Ca", "3a", 0, 0, 0.1941], ["Ca", "3a", 0, 0, 0.6881], ["I", "9b", 0.0266, 0.3394, 0.2703], ["I", "9b", 0.0631, 0.7191, 0.7683]], "relaxed_in": "r²SCAN+rVV10", "starting_structure": "a calculated one from the Alexandria database"}, "values": {"sites": {"Na": {"Vzz_1e21_V_per_m2": 0.112, "asymmetry": 0.0, "isotope": "23Na", "quadrupole_coupling_size_MHz": 0.281, "highest_NQR_line_MHz": 0.141}, "Tl": {"Vzz_1e21_V_per_m2": 4.99, "asymmetry": 0.0}, "Ca1": {"Vzz_1e21_V_per_m2": -0.021, "asymmetry": 0.0, "isotope": "43Ca", "quadrupole_coupling_size_MHz": 0.02, "highest_NQR_line_MHz": 0.004}, "Ca2": {"Vzz_1e21_V_per_m2": 0.098, "asymmetry": 0.0, "isotope": "43Ca", "quadrupole_coupling_size_MHz": 0.097, "highest_NQR_line_MHz": 0.021}, "I1": {"Vzz_1e21_V_per_m2": -10.9, "asymmetry": 0.9, "Vzz_axis": "at 82° to its shortest bond (to Ca)", "isotope": "127I", "quadrupole_coupling_size_MHz": 181, "highest_NQR_line_MHz": 48.8}, "I2": {"Vzz_1e21_V_per_m2": 12.5, "asymmetry": 0.83, "Vzz_axis": "towards a neighbouring Ca", "isotope": "127I", "quadrupole_coupling_size_MHz": 207, "highest_NQR_line_MHz": 56.3}}}, "ground_state": {"method": "r²SCAN+rVV10", "program": "dft", "energy_above_hull_meV_per_atom": 46, "magnetic_order": "none"}, "notes_on_the_results": {"notes": ["By Löwdin's projections, I1's p orbital along the axis of Vzz holds 1.87 electrons, and the two across it 1.80 each on average; I2's p orbital along the axis of Vzz holds 1.77 electrons, and the two across it 1.84 each on average. These counts move charge from anions to cations, so they compare only between sites with like neighbours, and to about 0.03 electron. In our tests an imbalance of under 0.2 electron followed the gradient poorly.", "Where the asymmetry is near 1, Vzz's sign and axis say little."]}, "run_times": {"this_property": ["r²SCAN+rVV10 single point with electric field gradients (10 atoms, 100 k-points): 54 s on 4 vCPUs (Intel Xeon).", "r²SCAN+rVV10 single point (10 atoms, 100 k-points): 69 s on 4 vCPUs (Intel Xeon).", "Together these used 8.2 vCPU-minutes."]}}